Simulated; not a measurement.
{"formula": "AgBr2", "space_group": "C2/m", "property": "orbital make-up of the electronic states", "method": {"name": "r²SCAN+rVV10, with Löwdin's projections of the states", "program": "our DFT code", "known_error": "In our tests on 61 crystals, our DFT code and VASP agreed within 0.05 eV on a centre and 1 point on a share nine times in ten, but another choice of orbitals often changes a share by 10 to 60% of itself, and typically moves a centre by 0.1 eV, or by 0.3 for an early metal's d and 0.7 for a metal's p."}, "notes": ["Our DFT code projects the states on free atoms' orbitals, made orthogonal by Löwdin's method, and our own script averages over energy, so counts and shares are approximate.", "A shell's centre is the mean energy of the middle 80% of its filled states, over all its element's atoms, and its marks are the means around their 10% and 90% points. Its count includes its share of the bonds, so a formally empty shell has one too.", "Energies are from the Fermi level, and states are counted down to −12 eV, or −17 for Br 4p. A shell may have gaps between its marks, so its centre is a mean and needn't be a level. Weight in a distant band can pull a mark far out, and the centre too.", "Densities of states are of both spins, and are converged to about 5%, except beside narrow peaks and in dips. Those at the Fermi level are averaged over about 0.1 eV, so beside a steep edge they take in its tail.", "The rest of the states lies in shells that aren't named, such as most elements' outer s, or in no orbital, as between the atoms. Most metals' empty p shells aren't projected on, so their neighbours' counts and shares take in part of that weight.", "These states are calculated without spin–orbit coupling, which would split Br 4p."], "caution": "The crystal's structure or ground state is in some doubt; see the notes after the results.", "structure": {"cell": {"a": 7.36, "b": 3.737, "c": 6.892, "beta": 120.53}, "sites": [["Ag", "2a", 0, 0, 0], ["Br", "4i", 0.5017, 0, 0.2634]], "relaxed_in": "r²SCAN+rVV10", "starting_structure": "a calculated one, made by putting other elements into a structure from the Materials Project or the Crystallography Open Database and relaxing it with the learned potential PET-OMat"}, "values": {"filled_shells": {"Ag 4d": {"electrons_per_atom": 9.7, "centre_eV": -3.57, "lower_mark_eV": -4.9, "upper_mark_eV": -1.7}, "Br 4p": {"electrons_per_atom": 5.3, "centre_eV": -2.58, "lower_mark_eV": -4.8, "upper_mark_eV": -0.8}}, "states_at_the_fermi_level_per_eV_per_atom": 0.67, "mean_states_per_eV_per_atom_in_ranges_from_the_fermi_level": {"−1.5 to 0 eV": 0.84, "−0.3 to 0 eV": 0.51, "0 to 0.3 eV": 0.77, "0 to 1.5 eV": 0.22}, "shares_at_the_fermi_level_percent": {"Br 4p": 72, "Ag 4d": 26, "the rest": 1}, "states_at_the_fermi_level_per_eV_per_atom_of_its_element": {"Ag 4d": 0.53, "Br 4p": 0.73}}, "ground_state": {"method": "r²SCAN+rVV10", "program": "our DFT code", "energy_above_hull_meV_per_atom": 8, "magnetic_order": "none"}, "notes_on_the_results": {"notes": ["Within 1.5 eV of the Fermi level the density of states, per eV and atom and averaged over about 0.1 eV, is highest (1.51) at −0.95 eV. Within 1.5 eV of the Fermi level it is lowest (0.000) at the upper end of that range.", "The remaining notes are on the crystal's structure and ground state.", "Learned potentials relaxed some other structures of this formula and put them higher, and DFT didn't calculate them, so one may still be lower.", "By the formula's charges, there are holes on its Ag or its anions, which r²SCAN+rVV10 may spread too far. So the real crystal may have moments or a gap, as most other salts with such holes do in our calculations."]}, "run_times": {"this_property": ["Our DFT code, r²SCAN+rVV10 single point with density of states (3 atoms, 11×11×11 k-mesh, 21×21×21 k-mesh for the density of states): 34 s on 16 vCPUs (Intel Xeon)."]}}